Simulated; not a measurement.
{"formula": "C10H7CuN7O", "space_group": "P-1", "property": "band gap", "method": {"name": "HSE06, without phonons or spin–orbit coupling", "program": "dft", "known_error": "In our tests on nine magnetic oxides of copper, HSE06's gap was always wider than the measured one, by 1.4 eV on average."}, "notes": ["Excitations within a partly filled d shell can absorb light far below this gap.", "Coordinates of k are in the reciprocal axes of the conventional cell.", "The remaining notes are on the crystal's structure and ground state.", "r²SCAN+rVV10 can choose the wrong magnetic order, or give one to a crystal that really has none."], "caution": "The crystal's structure or ground state is in some doubt; see the notes after the results.", "values": {"band_gap_eV": 3.8, "gap_type": "direct", "valence_top_at": "zone-boundary point k = (0.5, 0, −0.5)", "conduction_bottom_at": "zone-boundary point k = (0.5, 0, −0.5)", "least_direct_gap_eV": 3.8, "sizes_of_the_largest_moments_within_atomic_spheres_μB": {"Cu": 0.77}}, "structure": {"cell": {"a": 7.018, "b": 7.302, "c": 11.305, "alpha": 80.91, "beta": 92.61, "gamma": 74.01}, "sites": [["Cu", "2i", 0.2305, 0.3959, 0.2305], ["C", "2i", 0.0579, 0.714, 0.5912], ["C", "2i", 0.0697, 0.2868, 0.9518], ["C", "2i", 0.2511, 0.646, 0.4386], ["C", "2i", 0.2028, 0.9816, 0.7542], ["C", "2i", 0.2072, 0.1534, 0.6833], ["C", "2i", 0.2727, -0.004, 0.0557], ["C", "2i", 0.3705, 0.8235, 0.7686], ["C", "2i", 0.3789, 0.6278, 0.8352], ["C", "2i", 0.3778, 0.1625, 0.6283], ["C", "2i", 0.4576, -0.0013, 0.3494], ["O", "2i", 0.4197, 0.466, 0.1177], ["N", "2i", 0.0167, 0.5925, 0.128], ["N", "2i", 0.0565, 0.3018, 0.3388], ["N", "2i", 0.1562, 0.1698, 0.0482], ["N", "2i", 0.1862, 0.7484, 0.5199], ["N", "2i", 0.3188, 0.5655, 0.3619], ["N", "2i", 0.3795, 0.8384, 0.0762], ["N", "2i", 0.4617, 0.1637, 0.2804], ["H", "2i", 0.0717, 0.9681, 0.7979], ["H", "2i", 0.0794, 0.2798, 0.6733], ["H", "2i", 0.2811, 0.6368, 0.9078], ["H", "2i", 0.3184, 0.9989, 0.3869], ["H", "2i", 0.3316, 0.5436, 0.7734], ["H", "2i", 0.4014, 0.6107, 0.1023], ["H", "2i", 0.3864, 0.2926, 0.5708]], "relaxed_in": "r²SCAN+rVV10", "starting_structure": "a measured one from the Crystallography Open Database"}, "ground_state": {"method": "r²SCAN+rVV10", "program": "dft", "energy_above_hull_meV_per_atom": 313, "band_gap_eV": 1.75, "magnetic_order": "antiferromagnetic", "kind_of_order_is_decided_in_this_method": false}, "notes_on_the_results": {"notes": ["The conduction bands are as low at the zone-boundary point k = (0, 0.5, 0), to within 0.01 eV.", "The remaining notes are on the crystal's structure and ground state.", "Its volume ends 8% smaller than in the measured structure from which it began. The calculation leaves out thermal and zero-point expansion.", "The magnetic order is undecided, since the lowest states are too close to rank with confidence.", "The gap depends on the order: in r²SCAN+rVV10 and on the same k-points, another state, with a net moment of 1.0 μB per formula unit, has a gap that is 0.10 eV narrower."]}, "run_times": {"this_property": ["HSE06 single point with band energies (52 atoms, 18 k-points, bands at 6 k-points, spin-polarised): 89 s on 32 vCPUs (Intel Xeon)."]}}